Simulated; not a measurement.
{"material": "amorphous SiO₂/largely crystalline HfO₂ with an oxide layer of 75% Na and 25% Ti", "family": "dipole layers between amorphous silica and largely crystalline hafnia", "design": {"dopant": "Ti", "codopant": "Na", "share": 75}, "added_cations_1e14_per_cm2": {"Na": 5.44, "Ti": 1.81}, "method": "Learned potentials made this structure. NEP89 quenched the two films, and PET-MAD relaxed them, and then, with every mass set to 25 u, melted the middle of the stack at 5000 K, held it at 3200 K for 4.5 ps, cooled it to 1400 K in 9 ps and then to 100 K, and relaxed it. r²SCAN at 500 eV (PAW, Γ point, dipole correction) then relaxed it for up to 12 steps, towards 0.12 eV/Å. Atoms tagged 0 stayed where the potentials put them, and those tagged 2 moved as one body. The undoped stacks' and crystalline oxides' values were calculated beforehand in the DFT code, with the same PAW files. A threshold shift is the vacuum step of a blank, which is the same stack with a layer of HfO₂, less this stack's.", "check_against_measurements": "This method missed its check: for six elements, differences between mean shifts were 0.32 V off, where 0.25 was allowed and predicting no change gives 0.44. That supports a large change's direction, and not its size. The other quantities are unchecked. No measured shift was compared for Na. Measured with Ti alone, in other stacks: about +0.25 V for 1 nm of its oxide (Maeng et al., Applied Physics Letters 96, 082905, 2010).", "limits": "There is no silicon channel, gate metal or fixed charge, and the layer was put at the interface by hand. The potentials have no explicit long-range electrostatics. PET-MAD's energies favour large dipoles more than r²SCAN's do, so it probably exaggerates differences between layers. The slab's free faces can set its gap. The melt's height is fixed by an assumed volume for each oxide, which the added thickness mostly repeats.", "note": "This is one small glass. Its step scatters from glass to glass by 0.6 to 1.2 V, depending on the layer, so only the mean of many is a prediction. A state's shares are as the DFT code divides it among the atoms, and another division would give other shares.", "zero_of_the_shifts": "The blank only adds HfO₂ to HfO₂, which should shift nothing, yet its vacuum step lies 0.26 ± 0.05 V from that of the stack with no layer, for an unknown cause. So the zero of these shifts is unsure by about that much, and those from the blank were mostly more negative than the measured ones.", "threshold_shift_of_all_cells_V": {"mean": -1.309, "standard_error": 0.075, "cells": 128, "mean_from_the_stack_with_no_layer": -1.045}, "r2SCAN": {"vacuum_step_hafnia_less_silica_eV": -0.977, "slab_gap_eV": 3.139, "highest_filled_state_shares": {"Si": 0.0, "O": 0.96, "Hf": 0.04, "Ti": 0.0, "Na": 0.0}, "lowest_empty_state_shares": {"Si": 0.02, "O": 0.21, "Hf": 0.01, "Ti": 0.75, "Na": 0.0}, "threshold_shift_V": -0.807, "largest_force_left_eV_per_angstrom": 0.024, "dopants": {"Na": {"effective_coordination_number": 4.97, "oxygen_bond_angstrom": 2.391, "share_of_its_oxygens_on_Si": 0.56, "share_of_its_oxygens_on_Hf": 0.59}, "Ti": {"effective_coordination_number": 3.74, "oxygen_bond_angstrom": 1.807, "share_of_its_oxygens_on_Si": 0.62, "share_of_its_oxygens_on_Hf": 0.38}}, "Si_O_Si_bridges": 42, "oxygens_on_one_Si": 13, "O_O_bonds": 0}, "structure_from_the_learned_potentials": {"cell_angstrom": [10.5, 10.5, 29.0], "elements": "Si Si Si O O Si O Si O O O O O Si O Si O Si O O O Si O O Si O O O O O Si Si Si O Si Si O Si O O O O Si O Si O O O O O Si Si O O O Si Si O O O Si O O Si O O O O O O O O O O Hf O Hf Hf Hf O O Hf O O O O O O Hf Hf O Hf Hf O O Hf Hf O O Hf Hf Hf O O O Hf O Hf O Hf Hf O O O O O Hf O O Hf O O O O O O O O O O Hf O O O O O Hf O O Hf O O O Hf O O O Ti O Ti Na O Na O Na O Na Na Na", "tags": "011111111000010101011101111100100011001111100111110000000001000010010111211122221121122112212122121221212111221211121122111121211211222121222221111111111111111", "positions_angstrom": [[6.223, 4.49, 6.835], [5.754, 4.438, 9.841], [8.107, 2.695, 10.981], [5.207, 4.013, 13.727], [0.071, 8.97, 11.602], [2.564, 4.126, 10.599], [1.276, 4.585, 9.658], [0.083, 8.417, 13.163], [7.91, 5.427, 12.877], [4.187, 0.811, 6.185], [7.568, 8.087, 6.286], [6.368, 3.982, 8.363], [7.666, 4.291, 6.087], [5.093, 8.1, 13.292], [9.73, 7.758, 7.768], [6.253, 2.954, 16.62], [4.166, 2.169, 8.379], [6.749, 9.828, 15.105], [9.373, 4.705, 8.022], [8.442, 2.559, 12.59], [6.487, 8.935, 13.733], [1.354, 6.452, 11.823], [4.89, 8.663, 6.64], [1.256, 7.263, 13.285], [8.794, 6.531, 12.111], [5.988, 5.961, 10.186], [7.936, 7.308, 11.004], [6.58, 9.383, 10.741], [3.679, 10.112, 8.478], [10.27, 10.38, 7.495], [7.29, 10.353, 9.673], [9.988, 9.17, 8.509], [6.169, 7.696, 7.095], [6.127, 0.39, 8.66], [6.372, 7.588, 10.425], [3.025, 1.241, 11.586], [9.416, 6.224, 5.738], [9.2, 7.764, 6.233], [9.388, 3.349, 10.208], [2.281, 2.578, 11.05], [3.926, 9.089, 13.831], [10.271, 6.075, 11.525], [1.424, 9.058, 10.68], [8.571, 9.499, 9.186], [10.389, 3.931, 9.034], [5.233, 7.727, 11.722], [7.884, 1.124, 10.536], [6.68, 3.457, 10.799], [2.323, 5.162, 11.872], [7.027, 0.787, 14.332], [9.216, 4.729, 6.392], [3.746, 9.859, 6.858], [6.428, 7.874, 8.719], [5.076, 3.48, 6.23], [2.205, 9.547, 6.318], [0.645, 10.102, 6.162], [0.906, 2.618, 6.492], [0.977, 9.071, 9.129], [0.717, 1.18, 5.69], [4.105, 4.226, 10.078], [3.995, 2.358, 6.759], [5.842, 6.102, 6.797], [2.51, 2.918, 6.367], [4.596, 0.791, 9.141], [4.417, 1.011, 10.715], [0.59, 2.769, 8.112], [10.373, 3.712, 5.816], [2.082, 7.579, 10.886], [10.183, 8.895, 5.467], [6.139, 4.148, 17.687], [8.126, 9.396, 15.824], [5.096, 6.713, 14.128], [9.794, 4.61, 21.711], [8.083, 3.192, 19.661], [10.462, 10.375, 15.848], [2.113, 5.405, 17.203], [1.045, 0.475, 22.004], [6.294, 8.383, 23.101], [2.79, 3.136, 23.103], [6.294, 9.857, 21.712], [7.244, 3.53, 15.35], [9.635, 9.434, 19.445], [6.294, 1.884, 21.518], [3.075, 10.204, 17.918], [4.874, 2.272, 19.249], [4.542, 1.84, 23.476], [1.044, 1.845, 23.476], [4.307, 10.345, 20.002], [2.733, 9.023, 19.636], [9.794, 3.138, 23.103], [2.795, 9.86, 21.718], [9.603, 4.836, 19.22], [6.291, 3.135, 23.103], [7.364, 6.397, 15.853], [1.044, 7.093, 23.477], [9.797, 8.388, 23.105], [3.396, 9.683, 15.791], [2.794, 1.887, 21.518], [2.2, 10.379, 11.217], [4.544, 0.473, 22.003], [4.542, 5.721, 21.997], [8.625, 7.558, 16.783], [6.297, 7.133, 21.514], [4.668, 5.215, 19.862], [8.04, 1.84, 23.474], [1.336, 7.205, 17.439], [8.22, 8.357, 18.568], [3.052, 1.43, 19.225], [8.045, 7.09, 23.47], [1.043, 5.726, 22.0], [2.784, 5.053, 19.039], [1.04, 4.287, 23.53], [2.365, 3.155, 18.641], [4.876, 2.398, 15.984], [7.157, 1.741, 17.254], [4.542, 4.281, 23.524], [8.78, 1.818, 18.403], [9.876, 6.185, 17.688], [9.8, 1.889, 21.52], [2.795, 8.385, 23.103], [1.826, 0.405, 15.673], [3.081, 7.275, 18.737], [1.358, 0.271, 19.924], [8.253, 0.399, 19.842], [8.042, 4.282, 23.526], [7.934, 5.666, 19.886], [9.796, 9.86, 21.716], [10.486, 9.761, 13.964], [0.987, 5.45, 19.864], [6.293, 4.607, 21.711], [6.567, 5.375, 14.315], [10.001, 3.301, 17.984], [4.545, 7.088, 23.47], [2.793, 7.137, 21.516], [9.804, 7.139, 21.517], [5.472, 9.838, 16.087], [8.043, 5.722, 21.999], [0.816, 8.369, 19.08], [2.791, 4.609, 21.715], [8.044, 0.471, 22.003], [4.546, 9.53, 23.528], [8.042, 9.532, 23.529], [1.046, 9.535, 23.533], [6.124, 3.702, 19.678], [10.453, 8.329, 16.324], [3.569, 1.458, 13.082], [9.938, 0.166, 17.862], [8.173, 2.197, 14.359], [2.588, 7.976, 16.079], [3.96, 2.879, 14.366], [5.96, 0.107, 18.457], [9.551, 1.653, 15.323], [1.245, 3.356, 16.51], [9.165, 7.63, 13.296], [2.937, 6.037, 14.752], [2.58, 3.767, 14.745], [6.289, 7.073, 19.291], [8.287, 9.592, 12.254], [5.645, 0.376, 12.454]]}, "structure_after_r2SCAN": {"cell_angstrom": [10.5, 10.5, 29.0], "elements": "Si Si Si O O Si O Si O O O O O Si O Si O Si O O O Si O O Si O O O O O Si Si Si O Si Si O Si O O O O Si O Si O O O O O Si Si O O O Si Si O O O Si O O Si O O O O O O O O O O Hf O Hf Hf Hf O O Hf O O O O O O Hf Hf O Hf Hf O O Hf Hf O O Hf Hf Hf O O O Hf O Hf O Hf Hf O O O O O Hf O O Hf O O O O O O O O O O Hf O O O O O Hf O O Hf O O O Hf O O O Ti O Ti Na O Na O Na O Na Na Na", "tags": "011111111000010101011101111100100011001111100111110000000001000010010111211122221121122112212122121221212111221211121122111121211211222121222221111111111111111", "positions_angstrom": [[6.223, 4.49, 6.835], [5.778, 4.401, 9.849], [8.133, 2.656, 10.982], [5.242, 3.832, 13.708], [0.084, 8.831, 11.558], [2.586, 4.06, 10.591], [1.302, 4.549, 9.651], [0.108, 8.296, 13.125], [7.951, 5.298, 12.774], [4.187, 0.811, 6.185], [7.568, 8.087, 6.286], [6.368, 3.982, 8.363], [7.666, 4.291, 6.087], [5.214, 7.92, 13.267], [9.73, 7.758, 7.768], [6.357, 2.699, 16.536], [4.166, 2.169, 8.379], [6.905, 9.598, 15.065], [9.373, 4.705, 8.022], [8.509, 2.477, 12.576], [6.632, 8.688, 13.714], [1.385, 6.372, 11.773], [4.89, 8.663, 6.64], [1.306, 7.173, 13.235], [8.828, 6.441, 12.06], [6.046, 5.921, 10.155], [7.984, 7.271, 10.979], [6.603, 9.355, 10.74], [3.679, 10.112, 8.478], [10.27, 10.38, 7.495], [7.286, 10.343, 9.674], [9.988, 9.17, 8.509], [6.169, 7.696, 7.095], [6.127, 0.39, 8.66], [6.417, 7.548, 10.402], [3.022, 1.161, 11.572], [9.416, 6.224, 5.738], [9.2, 7.764, 6.233], [9.4, 3.334, 10.203], [2.297, 2.512, 11.038], [4.077, 8.945, 13.788], [10.306, 5.984, 11.471], [1.443, 8.975, 10.661], [8.571, 9.499, 9.186], [10.389, 3.931, 9.034], [5.282, 7.654, 11.678], [7.912, 1.106, 10.51], [6.704, 3.416, 10.801], [2.351, 5.083, 11.87], [7.164, 0.548, 14.263], [9.216, 4.729, 6.392], [3.746, 9.859, 6.858], [6.428, 7.874, 8.719], [5.076, 3.48, 6.23], [2.205, 9.547, 6.318], [0.645, 10.102, 6.162], [0.906, 2.618, 6.492], [0.977, 9.071, 9.129], [0.717, 1.18, 5.69], [4.132, 4.185, 10.092], [3.995, 2.358, 6.759], [5.842, 6.102, 6.797], [2.51, 2.918, 6.367], [4.596, 0.791, 9.141], [4.425, 0.964, 10.716], [0.59, 2.769, 8.112], [10.373, 3.712, 5.816], [2.108, 7.491, 10.819], [10.183, 8.895, 5.467], [6.268, 3.904, 17.592], [8.279, 9.174, 15.792], [5.201, 6.51, 14.055], [9.967, 4.306, 21.608], [8.242, 2.904, 19.56], [10.599, 10.147, 15.782], [2.292, 5.137, 17.101], [1.218, 0.171, 21.901], [6.466, 8.079, 22.998], [2.962, 2.832, 23.0], [6.466, 9.553, 21.608], [7.323, 3.288, 15.259], [9.82, 9.178, 19.358], [6.466, 1.58, 21.415], [3.236, 9.942, 17.835], [5.044, 2.014, 19.153], [4.714, 1.536, 23.373], [1.216, 1.541, 23.373], [4.478, 10.07, 19.903], [2.896, 8.75, 19.538], [9.966, 2.834, 23.0], [2.968, 9.556, 21.614], [9.77, 4.564, 19.106], [6.463, 2.831, 23.0], [7.51, 6.156, 15.758], [1.216, 6.789, 23.374], [9.969, 8.083, 23.002], [3.549, 9.461, 15.759], [2.967, 1.583, 21.414], [2.201, 10.297, 11.216], [4.716, 0.169, 21.9], [4.714, 5.417, 21.893], [8.807, 7.3, 16.673], [6.469, 6.829, 21.411], [4.837, 4.949, 19.767], [8.212, 1.536, 23.371], [1.51, 6.938, 17.316], [8.434, 8.076, 18.467], [3.224, 1.175, 19.154], [8.217, 6.786, 23.367], [1.216, 5.422, 21.897], [2.957, 4.788, 18.933], [1.212, 3.983, 23.426], [2.524, 2.881, 18.562], [4.96, 2.154, 15.934], [7.285, 1.493, 17.146], [4.715, 3.977, 23.421], [8.918, 1.55, 18.291], [10.048, 5.911, 17.561], [9.972, 1.585, 21.416], [2.967, 8.081, 23.0], [1.962, 0.153, 15.593], [3.226, 6.998, 18.641], [1.512, -0.033, 19.832], [8.413, 0.12, 19.735], [8.214, 3.978, 23.422], [8.086, 5.363, 19.773], [9.969, 9.556, 21.613], [10.478, 9.67, 13.868], [1.154, 5.161, 19.754], [6.465, 4.303, 21.608], [6.659, 5.16, 14.247], [10.159, 3.022, 17.897], [4.718, 6.784, 23.366], [2.965, 6.832, 21.413], [9.977, 6.835, 21.414], [5.63, 9.618, 16.049], [8.215, 5.418, 21.895], [0.983, 8.11, 18.932], [2.963, 4.305, 21.611], [8.216, 0.167, 21.9], [4.718, 9.226, 23.425], [8.215, 9.228, 23.426], [1.218, 9.231, 23.43], [6.3, 3.448, 19.58], [10.623, 8.069, 16.156], [3.568, 1.304, 13.068], [10.11, -0.082, 17.781], [8.3, 1.968, 14.321], [2.778, 7.73, 15.984], [4.016, 2.684, 14.344], [6.148, -0.166, 18.397], [9.671, 1.449, 15.309], [1.384, 3.099, 16.461], [9.212, 7.485, 13.281], [3.058, 5.8, 14.618], [2.63, 3.568, 14.693], [6.474, 6.802, 19.179], [8.354, 9.522, 12.214], [5.553, 0.117, 12.495]]}, "run_times": ["melt and quench of 2 cells with the learned potential PET-MAD, 64 runs (159 atoms): 2,550 to 6,234 s each on 4 vCPUs (AMD EPYC, Intel Xeon).", "r²SCAN relaxation, 128 runs (159 atoms): 99 to 938 s each on 16 vCPUs (AMD EPYC, Intel Xeon).", "HSE06 single point, 4 runs (159 atoms): 542 to 815 s each on 16 vCPUs (AMD EPYC, Intel Xeon)."]}